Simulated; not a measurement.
{"formula": "Zn2Sn3O8", "space_group": "P6_3mc", "property": "Bader charges", "method": {"name": "r²SCAN, with Bader's analysis of the density", "program": "our DFT code", "known_error": "In our tests on over 100 crystals, our DFT code's and VASP's mean charges of an element differed by 0.01 e in the median, and by about 0.3 e at most, in perchlorates, where our DFT code's match a calculation with all the electrons."}, "notes": ["A Bader charge is not an oxidation state: in a salt it's usually smaller, and in an alloy it also counts how the atoms share the space.", "Our own script averages the atoms' charges, and gives any maximum of the density on a bond between two like atoms of a non-metal or metalloid to those atoms.", "The values leave out spin–orbit coupling.", "The remaining notes are on the crystal's structure and ground state.", "The gap of an oxide of Zn, Cd, In or tetravalent Sn in r²SCAN is often half the real one."], "caution": "The crystal's structure or ground state is in some doubt; see the notes after the results.", "structure": {"cell": {"a": 6.249, "c": 9.31}, "sites": [["Zn", "2b", "1/3", "2/3", 0], ["Zn", "2b", "1/3", "2/3", 0.3648], ["Sn", "6c", 0.1641, 0.8359, 0.6609], ["O", "2a", 0, 0, 0.0473], ["O", "2b", "1/3", "2/3", 0.7789], ["O", "6c", 0.1661, 0.8339, 0.267], ["O", "6c", 0.484, 0.516, 0.5357]], "relaxed_in": "r²SCAN", "starting_structure": "a calculated one from the Materials Project"}, "values": {"mean_charges_e": {"Zn": 1.37, "Sn": 2.53, "O": -1.29}, "mean_basin_volumes_Å3": {"Zn": 10.1, "Sn": 10.1, "O": 13.4}}, "ground_state": {"method": "r²SCAN", "program": "our DFT code", "energy_above_hull_meV_per_atom": 84, "magnetic_order": "none"}, "notes_on_the_results": {"notes": ["The remaining notes are on the crystal's structure and ground state.", "Learned potentials relaxed some other structures of this formula and put them higher, and DFT didn't calculate them, so one may still be lower."]}, "run_times": {"this_property": ["Our DFT code, r²SCAN single point with Bader charges (26 atoms, 144 k-points): 42 s on 4 vCPUs (AMD EPYC)."]}}